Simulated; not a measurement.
{"formula": "Ba2Sr2Sn15", "space_group": "R-3m", "property": "Mössbauer parameters", "of": {"nucleus": "119Sn"}, "method": {"name": "r²SCAN", "program": "dft", "known_error": "In our tests its isomer shifts missed 27 measured ones by 0.12 mm/s on average, and its splittings were typically a quarter off, and too large for tin(II)."}, "notes": ["The parameters are for atoms at rest. Velocities are for the γ ray of 23.87 keV. The splitting has the sign of eQVzz, for the excited level's tabulated quadrupole moment Q of −132 mb (Stone, IAEA, INDC(NDS)-0833, 2021). A site's number counts its element's sites in the structure's order.", "The isomer shift is against CaSnO₃ or SnO₂, from the density at the nucleus by a straight line that is fitted to the measured shifts of 27 sites. How well it ranks similar crystals hasn't been tested.", "Spin–orbit coupling is left out, which can move the gradients at and beside Sn. In our tests it moved some heavy elements' by next to nothing, and Bi's in Bi₂Se₃ by over half.", "The remaining notes are on the crystal's structure and ground state.", "r²SCAN puts grey tin, the reference for Sn, about 0.1 eV per atom too far below white tin, the metal (against the real difference in Mehl et al., arXiv:2010.07168). So a metal's formation energy can be about 0.1 eV too high for each Sn atom, as our fit to measured intermetallics also finds, with a wide scatter. That changes its energy above the hull only where elemental Sn is a competing phase."], "values": {"sites": {"Sn1": {"isomer_shift_mm_per_s": 2.56, "quadrupole_splitting_mm_per_s": 1.44, "Vzz_1e21_V_per_m2": -16.6, "asymmetry": 0.55, "Vzz_axis": "towards a neighbouring Sr"}, "Sn2": {"isomer_shift_mm_per_s": 2.51, "quadrupole_splitting_mm_per_s": -0.79, "Vzz_1e21_V_per_m2": 8.78, "asymmetry": 0.74, "Vzz_axis": "at 63° to its shortest bond (to Sn)"}, "Sn3": {"isomer_shift_mm_per_s": 2.68, "quadrupole_splitting_mm_per_s": 1.33, "Vzz_1e21_V_per_m2": -16.0, "asymmetry": 0.12, "Vzz_axis": "at 58° to its shortest bond (to Sn)"}}, "mean_isomer_shift_mm_per_s": 2.59}, "structure": {"cell": {"a": 10.505, "c": 18.585}, "sites": [["Ba", "6c", 0, 0, 0.3494], ["Sr", "6c", 0, 0, 0.105], ["Sn", "9d", 0.5, 0, 0.5], ["Sn", "18f", 0.2904, 0, 0], ["Sn", "18h", 0.1646, 0.8354, 0.4608]], "relaxed_in": "r²SCAN", "starting_structure": "a calculated one from the Alexandria database"}, "ground_state": {"method": "r²SCAN", "program": "dft", "energy_above_hull_meV_per_atom": 160, "magnetic_order": "none"}, "notes_on_the_results": {"notes": ["By Löwdin's projections, Sn1's valence shell holds 1.50 s and 2.51 p electrons, of which the p orbital along the axis of Vzz holds 0.99 electrons, and the two across it 0.76 each on average; Sn2's valence shell holds 1.52 s and 2.50 p electrons, of which the p orbital along the axis of Vzz holds 0.76 electrons, and the two across it 0.87 each on average; Sn3's valence shell holds 1.60 s and 2.46 p electrons, of which the p orbital along the axis of Vzz holds 0.97 electrons, and the two across it 0.75 each on average. These counts move charge from anions to cations, so they compare only between sites with like neighbours, and to about 0.03 electron. In our tests such counts followed large changes of a gradient, but not always those of about 10%. In a few test crystals an s electron was worth about +3.6 mm/s of shift, and a p electron −0.4."]}, "run_times": {"this_property": ["r²SCAN single point with electric field gradients, 2 runs (19 atoms): 17 s (175 k-points) and 33 s (400 k-points) on 16 vCPUs (Intel Xeon).", "r²SCAN single point (19 atoms, 175 k-points): 25 s on 16 vCPUs (Intel Xeon).", "Together these used 20 vCPU-minutes."]}}